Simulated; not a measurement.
{"subject": "2H-WSe₂ with V on 4.17% of the W sites (6.7×10²⁰ cm⁻³)", "series": ["Dopants on 4.17% of the W sites of 2H-WSe₂ (6.7×10²⁰ cm⁻³)", "V on W in 2H-WSe₂"], "host": {"name": "2H-WSe₂", "space_group": "P6_3/mmc", "conventional_vectors_ang": {"a": [3.3, 0.0, 0.0], "b": [-1.65, 2.858, 0.0], "c": [0.0, 0.0, 13.151]}, "about": "Its lattice was relaxed beforehand in our DFT code, with r²SCAN+rVV10. It's the bulk layered crystal, and not a monolayer. Where the cell has several layers, only one holds a dopant.", "conduction_edge_at": "0.54 of the way from Γ to K", "valence_edge_at": "Γ"}, "cell": {"about": "One neutral dopant in a periodic cell with the undoped lattice, so the dopants form an ordered array, all of them substitutional, with no pairs, clusters or compensating defects. It doesn't show whether so much can be dissolved, or how much of it would be active in a real sample. In particular, one neutral dopant can't form a negative DX centre by taking another's electron.", "formula": "W23Se48V", "nearest_dopants_apart_ang": 11.4, "vectors_ang": [[-9.9, -5.716, 0.0], [-9.9, 5.716, 0.0], [0.0, 0.0, -13.151]]}, "structure": {"method": "r²SCAN+rVV10 in VASP 6.6.1 (our patched build), on a k-mesh of 3×3×3, through Γ, with our own optimiser. PBEsol first relaxed 6 starts with no symmetry in a cell of 72 atoms: the dopant on its site, with its neighbours moved out or in, with a bond broken in either of two ways, and shaken. r²SCAN+rVV10 then relaxed the lowest few there, each with the symmetry that it nearly had, and the best once more with no symmetry and a bond stretched. A form with less symmetry is taken only if it's lower by about 0.03 eV. In r²SCAN+rVV10, a dopant whose valence differs from the replaced atom's began with a moment, and unless one is given lost it, or was lower without it. A hybrid's own relaxation, which wasn't run, might trap a carrier that this leaves free.", "site": "W site, beside 6 Se", "point_group": "-6m2", "keeps_the_site's_symmetry": true, "dopant's_move_ang": 0.0, "bonds_ang": ["Se 2.484", "Se 2.484", "Se 2.484", "Se 2.484", "Se 2.484", "Se 2.484"], "the_replaced_atom's_bonds_ang": ["Se 2.533", "Se 2.533", "Se 2.533", "Se 2.533", "Se 2.533", "Se 2.533"], "atoms_near_the_dopant_ang": ["V 0.000 0.000 0.000", "Se 0.000 1.873 1.631", "Se 0.000 1.873 -1.631", "Se 1.622 -0.936 1.631", "Se 1.622 -0.936 -1.631", "Se -1.622 -0.936 1.631", "Se -1.622 -0.936 -1.631", "W -3.309 -0.002 0.000", "W 1.656 -2.865 0.000", "W -1.657 -2.865 0.000", "W 1.653 2.867 0.000", "W -1.653 2.867 0.000", "W 3.309 -0.002 0.000", "Se 0.000 -3.806 1.666", "Se 0.000 -3.806 -1.666", "Se 3.296 1.903 1.666", "Se 3.296 1.903 -1.666", "Se -3.296 1.903 1.666", "Se -3.296 1.903 -1.666"]}, "lattice_strain": {"method": "r²SCAN+rVV10 in VASP 6.6.1 (our patched build): the doped cell's stress, less the undoped cell's and corrected for the plane waves' cutoff and the forces left on its atoms, over the host's stiffness. This is the strain that would free the cell, to first order, averaged over the dopant's orientations. It includes the free carriers' own effect. The bands below are at the undoped lattice, and the gap's further change is the undoped host's under this strain, in r²SCAN+rVV10.", "known_error": "Against measured lattices, for 17 dopants in Si, Ge, diamond, GaAs, GaSb and two oxides, the median error in the strain over the dopants' density was 0.25 Å³, or 9%, with every sign right, which passed our check. In those oxides, Nb's in SrTiO₃ was 1% too large, and Sn's in In₂O₃ 37% too small. It has no layered host. ", "mean_linear_strain_percent": -0.133, "by_axis_percent": {"across c": 0.127, "along c": -0.653}, "linear_strain_over_the_dopants'_density_ang3": -1.98, "gap's_further_change_eV": -0.032}, "bands": {"method": "Each method is a self-consistent run in VASP 6.6.1 (our patched build) on the structure above, with a Gaussian smearing of 0.08 eV and no spin–orbit coupling. Our own script unfolds its orbitals by projecting them on the host's Bloch states. A doped cell's band edge is where most of the weight of the host's edge state has gone, so the dopant's own states may lie in the gap beyond it. Where the dopant splits degenerate states, an edge or valley is the mean of those that fold onto one k-point of the cell. Changes are from the same cell with no dopant, and an edge's own shift is against the mean potential at the cores of the host's atoms beyond the dopant's neighbours. A share on an atom is that of the weight within all the atoms' spheres. Carriers count as free where over half of their orbital (or 35%, if that gives a whole number of them) lies on the host's few states nearest the edge, or nearly all on its nearest dozen, and the edge itself holds some. Two filled orbitals that share one such state evenly count as one. The plane waves reach 330 eV, with the PAW files Se_GW, V_sv and W_sv. The undoped host's Fermi surface for that many carriers comes from fine k-meshes of its primitive cell, in the same method, at 0 K, and gives the rigid bands' values. The unfolded band's shift and slope at 4 pairs of k-points then give the values with the dopant, and those with the same carriers in a uniform background in its place. Those points lie away from the array's Bragg planes, on HSE06's surface for the nearest of 0.5, 1, 2 or 3 carriers in the cell. An ordered array also slows an orbital just by mixing in the host's states that it folds nearby, as a random alloy wouldn't. So the slope is divided by that which the same mixture of up to 14 of the nearest would have in the rigid bands. The Fermi level and the edges keep the array's repulsion between those states, except among nearly level ones, whose mean is taken. The optical mass is ne²/ε₀ωp², with ωp unscreened, so a measured plasma edge lies lower by about √ε∞. It has no enhancement by phonons. None of these functionals has the carriers' dynamical screening, which narrows a real doped crystal's gap, and only the hybrid has part of their exchange. Levels are from the doped cell's valence edge, and their ranges are over the k-points that were run. The dopant's own are the states with over a quarter of their weight on it, within the energies that were looked at.", "known_error": "The masses missed our check against measured plasma energies: for 10 pairs of host and dopant, HSE06's median error was 32%, and the meta-GGAs' 19 to 34%. In HSE06, Mo in In₂O₃ got no mass, and counts as a miss. P in Ge was within 1%, Sn in In₂O₃ about 10% too light, C in GaAs 45% too heavy, and Nb in SrTiO₃ 65% too light. Two labs' masses for Al in ZnO themselves differ by a factor of 1.8. The rise of the absorption edge, or of the Fermi level over the valence edge, missed our check: for 10 donors in oxides and GaN, HSE06's was always above the measured one, by a median of 0.24 eV, or 82%, and the meta-GGAs' by 0.23 to 0.29 eV. It had the right order in 39 of the 41 pairs of one lab's samples that differ by over 0.05 eV. The gap's narrowing by carriers missed our check: for Si in β-Ga₂O₃ and Zn in GaAs, HSE06 gave only about 12% of that inferred from measurements, and the meta-GGAs about 5%. In our tests on F in ZnO and Al in Si, a cutoff of 620 eV with finer grids moved the meta-GGAs' change of gap, Fermi level and mass by at most 1%. For Al in 54 atoms of Si, a finer k-mesh moved HSE06's by 3%, 1% and under 1%. The array's shape matters. For 147 dopants in two shapes of cell, scaled to one concentration, r²SCAN's change of gap differed by a median of 0.012 eV (28% of it), and for one in ten by over 0.04 eV, or more than its own size. Between two shapes of cell, for 120 donors and acceptors in r²SCAN, the dopant's effect on the Fermi level differed by a median of 0.006 eV (2% of its depth), and for one in ten by over 0.04 eV (9%). Its effect on the mass differed by under 4% of the mass for nine in ten. ", "r²SCAN, a meta-GGA": {"k_mesh": "5×5×5, through Γ", "spin": "It was started with a moment, and lost it.", "outcome": "Each dopant gives 1 free hole to the host's valence band, or 6.7×10²⁰ cm⁻³.", "undoped_gap_eV": 1.136, "gap_change_eV": -0.049, "conduction_edge": {"shift_eV": 0.033, "weight_kept_percent": 99, "on_the_dopant_percent": 2.9}, "valence_edge": {"shift_eV": 0.083, "weight_kept_percent": 96, "on_the_dopant_percent": 8.3}, "next_valleys": [{"band": "conduction", "at": "0.25 of the way from K to H", "from_the_edge_when_undoped_eV": 0.255, "change_eV": -0.031}, {"band": "valence", "at": "K", "from_the_edge_when_undoped_eV": 0.225, "change_eV": -0.043}], "free_holes": {"with_the_dopant": {"fermi_level_below_the_valence_edge_eV": 0.254, "fermi_level_below_the_conduction_edge_eV": 1.341, "optical_mass_in_electron_masses": 0.897, "unscreened_plasma_energy_eV": 1.02}, "undoped_in_a_uniform_background": {"gap_change_eV": 0.008, "fermi_level_below_the_valence_edge_eV": 0.293, "optical_mass_in_electron_masses": 0.832, "unscreened_plasma_energy_eV": 1.06}, "undoped_with_rigid_bands": {"fermi_level_below_the_valence_edge_eV": 0.294, "optical_mass_in_electron_masses": 0.83, "optical_mass_by_axis": {"across c": 0.752}, "unscreened_plasma_energy_eV": 1.06, "states_at_the_fermi_level_per_eV_cm3": 5.3e+21}, "rigid_bands'_change_with_spin_orbit_coupling": {"fermi_level's_depth_eV": -0.056, "optical_mass_percent": -10}}, "band_at_the_fermi_surface": {"slope_over_the_undoped_band's": 0.92, "at_each_pair_of_k_points": [0.91, 0.93, 0.93, 0.93], "with_only_the_seven_nearest_put_down_to_the_array": 0.87, "with_the_array's_own_slowing": 0.83, "weight_kept_percent": 81, "on_the_dopant_percent": 14.0, "mostly_in_its_shell": "d", "on_the_replaced_atom_when_undoped_percent": 3.1}, "dopant's_own_levels": [{"shell": "d", "lies": "in the conduction band", "mean_eV": 1.76, "range_eV": [1.32, 2.22], "filled_percent": 0, "on_the_dopant_percent": 32}], "energies_looked_at_eV": [-1.4, 2.2]}, "LAK, a meta-GGA made for gaps and bonding": {"k_mesh": "5×5×5, through Γ", "spin": "It was started with a moment, and lost it.", "outcome": "Each dopant gives 1 free hole to the host's valence band, or 6.7×10²⁰ cm⁻³.", "undoped_gap_eV": 1.201, "gap_change_eV": -0.058, "conduction_edge": {"shift_eV": 0.033, "weight_kept_percent": 99, "on_the_dopant_percent": 3.1}, "valence_edge": {"shift_eV": 0.091, "weight_kept_percent": 96, "on_the_dopant_percent": 8.4}, "next_valleys": [{"band": "conduction", "at": "0.25 of the way from K to H", "from_the_edge_when_undoped_eV": 0.262, "change_eV": -0.03}, {"band": "valence", "at": "K", "from_the_edge_when_undoped_eV": 0.222, "change_eV": -0.036}], "free_holes": {"with_the_dopant": {"fermi_level_below_the_valence_edge_eV": 0.262, "fermi_level_below_the_conduction_edge_eV": 1.405, "optical_mass_in_electron_masses": 0.867, "unscreened_plasma_energy_eV": 1.03}, "undoped_in_a_uniform_background": {"gap_change_eV": 0.001, "fermi_level_below_the_valence_edge_eV": 0.302, "optical_mass_in_electron_masses": 0.801, "unscreened_plasma_energy_eV": 1.08}, "undoped_with_rigid_bands": {"fermi_level_below_the_valence_edge_eV": 0.3, "optical_mass_in_electron_masses": 0.801, "optical_mass_by_axis": {"across c": 0.728, "along c": 1.0}, "unscreened_plasma_energy_eV": 1.08, "states_at_the_fermi_level_per_eV_cm3": 5.2e+21}}, "band_at_the_fermi_surface": {"slope_over_the_undoped_band's": 0.93, "at_each_pair_of_k_points": [0.9, 0.93, 0.93, 0.93], "with_only_the_seven_nearest_put_down_to_the_array": 0.87, "with_the_array's_own_slowing": 0.83, "weight_kept_percent": 81, "on_the_dopant_percent": 14.0, "mostly_in_its_shell": "d", "on_the_replaced_atom_when_undoped_percent": 3.1}, "dopant's_own_levels": [{"shell": "d", "lies": "in the conduction band", "mean_eV": 1.84, "range_eV": [1.36, 2.3], "filled_percent": 0, "on_the_dopant_percent": 34}], "energies_looked_at_eV": [-1.4, 2.3]}, "no_result": {"TASK": "The electrons didn't stay self-consistent in TASK once further k-points were added.", "HSE06": "It wasn't run in this cell."}}, "run_times": ["PBEsol relaxation of a doped cell in VASP, 6 runs (72 atoms): 461 to 1,422 s each on 16 vCPUs (AMD EPYC, Intel Xeon).", "r²SCAN+rVV10 relaxation of a doped cell in VASP, 2 runs (72 atoms): 1,461 to 2,890 s each on 32 vCPUs (AMD EPYC, Intel Xeon).", "r²SCAN+rVV10 stress of the doped cell in VASP (72 atoms): 8,933 s on 32 vCPUs (Intel Xeon).", "r²SCAN+rVV10 stress of the undoped cell in VASP (72 atoms): 1,386 s on 32 vCPUs (AMD EPYC).", "r²SCAN bands of the doped cell in VASP (72 atoms): 2,916 s on 32 vCPUs (AMD EPYC).", "r²SCAN bands of the undoped cell in VASP (72 atoms): 1,111 s on 32 vCPUs (Intel Xeon).", "r²SCAN bands of the undoped cell with carriers in a uniform background in VASP (72 atoms): 1,210 s on 32 vCPUs (AMD EPYC).", "the doped cell's bands in VASP, with no result, 2 runs: 9,562 to 9,579 s each on 32 vCPUs (Intel Xeon).", "LAK bands of the doped cell in VASP (72 atoms): 2,753 s on 32 vCPUs (AMD EPYC).", "LAK bands of the undoped cell in VASP (72 atoms): 1,109 s on 32 vCPUs (AMD EPYC).", "LAK bands of the undoped cell with carriers in a uniform background in VASP (72 atoms): 883 s on 32 vCPUs (AMD EPYC)."]}